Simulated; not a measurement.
{"material": "amorphous Al₆₈Mg₃₂ oxide", "family": "silicate glasses and oxynitrides", "design": {"base": "Al", "second": "Mg", "second_percent": 32, "third": null, "third_percent": 0, "fourth": null, "fourth_percent": 0, "nitrogen": 0}, "nominal_atomic_percent": {"Al": 29.06, "Mg": 13.68, "O": 57.26}, "method": "One cell of this glass, which learned potentials quenched from the melt and DFT then relaxed. One cell's values scatter about the glass's. Springs kept the hot anions from pairing. So fast a quench leaves more disorder than a real glass has, and the composition may really crystallise or unmix. VASP then calculated the cells in r²SCAN+rVV10 at one k-point, without spin. A learned potential proposes how the ions follow a strain or a field, and directions in which it slides are pinned. That can leave one cell's modulus a fifth too high. The moduli are Voigt's averages, an upper bound. Neighbours are counted within 1.32 times the cation's usual distance to its three nearest anions, and their means are over the cations. The mean bond length averages each kind of bond's median. The formation energy is from the elements' crystals and molecules, with no correction. The electrons' responses are plain r²SCAN's. The spectrum is of independent electrons on a finer mesh, with the empty bands raised by HSE06's shift. Tauc's line is fitted where α is 30,000 to 200,000 per cm, and no gap is given where it ends well below the cells' lowest transitions. The index is at 633 nm, from ε∞ in a finite field, with that spectrum's dispersion.", "check_against_measurements": {"summary": "Against measurements on dense films and bulk glasses of oxides and oxynitrides, this method's mean error, and its root-mean-square error in a change, were: density 1% low and 5% (45 cases); Young's modulus 18% low and 21% (29 cases); index 1% high and 3% (34 cases); dielectric constant κ 3% low and 37% (76 cases); Tauc gap 13% low and 23% (31 cases, and 1 with no value). Over amorphous materials of all sorts, they were 1% high and 2% for 50 bond lengths, and 1% high and 13% for 53 coordination numbers. No formation energy or thermal conductivity was compared.", "properties": {"density": {"bar": "met", "least_change_taken_as_resolved": "12%"}, "Young's modulus": {"bar": "missed, with an error in a change of 21% (23% among films), against a bar of 11% and 64% for predicting no change", "least_change_taken_as_resolved": "26%"}, "refractive index": {"bar": "missed, with an error in a change of 4.1% among films, against a bar of 3.5% and 19% for predicting no change", "least_change_taken_as_resolved": "7%"}, "dielectric constant κ": {"bar": "missed, with an error in a change of 37% (45% among films), against a bar of 15% and 90% for predicting no change", "least_change_taken_as_resolved": "45%"}, "Tauc gap": {"bar": "missed, with an error in a change of 23%, against a bar of 9% and 39% for predicting no change", "least_change_taken_as_resolved": "26%"}, "mean bond length": {"bar": "missed, with an error in a change of 2.7% among films, against a bar of 2% and 22% for predicting no change", "least_change_taken_as_resolved": "4%"}, "mean coordination number": {"bar": "missed, with an error in a change of 13% (15% among films), against a bar of 10% and 69% for predicting no change", "least_change_taken_as_resolved": "17%"}}}, "atoms_in_the_cell": {"Al": 30, "Mg": 14, "O": 59}, "density_g_per_cm3": 3.034, "youngs_modulus_gpa": 156.869, "mean_coordination": 4.614, "mean_bond_length_angstrom": 1.875, "formation_energy_ev_per_atom": -3.149, "static_dielectric_constant": 8.003, "refractive_index": 1.657, "tauc_gap_ev": 5.089, "bulk_modulus_gpa": 116.162, "shear_modulus_gpa": 61.521, "electronic_dielectric_constant": 2.703, "hse06_gap_between_levels_at_gamma_ev": 5.206, "failures": [], "structure_from_the_learned_potential": {"cubic_cell_side_angstrom": 10.477, "positions_angstrom": {"Al": [[5.535, 10.198, 8.469], [9.892, 3.929, 6.108], [7.704, 8.24, 3.561], [3.327, 3.588, 3.314], [7.747, 6.785, 0.712], [9.748, 8.132, 1.965], [5.002, 4.922, 1.41], [6.099, 3.676, 4.144], [0.494, 7.161, 9.896], [8.698, 1.077, 5.578], [5.2, 2.736, 8.002], [8.883, 6.176, 8.236], [5.997, 9.511, 1.344], [0.767, 5.923, 3.987], [1.753, 8.72, 2.538], [3.107, 6.928, 0.434], [6.374, 1.511, 10.468], [2.291, 3.163, 7.614], [3.309, 0.174, 6.689], [3.491, 10.106, 0.659], [5.505, 1.382, 5.38], [6.788, 4.454, 9.974], [7.955, 8.773, 6.712], [2.966, 8.136, 8.257], [6.299, 6.558, 5.479], [2.071, 8.035, 5.494], [3.263, 2.574, 0.031], [3.821, 6.317, 3.543], [9.07, 2.899, 0.805], [7.044, 4.397, 6.689]], "Mg": [[3.352, 0.91, 3.371], [0.627, 4.378, 10.159], [8.841, 1.665, 8.546], [0.093, 2.979, 3.142], [8.107, 9.283, 9.429], [7.731, 1.223, 2.931], [4.587, 5.61, 8.305], [10.345, 0.156, 2.929], [1.228, 6.001, 7.125], [0.08, 9.422, 7.683], [4.632, 8.968, 3.934], [8.289, 4.916, 2.964], [1.288, 1.005, 5.104], [0.359, 0.608, 0.179]], "O": [[2.838, 7.945, 3.852], [0.405, 9.446, 1.443], [4.199, 0.042, 5.113], [7.835, 5.831, 9.589], [8.39, 6.94, 2.522], [9.964, 1.426, 4.406], [2.434, 1.0, 0.382], [6.718, 3.62, 8.31], [7.453, 3.12, 3.175], [1.299, 8.308, 8.827], [2.274, 1.607, 6.775], [3.823, 9.627, 8.013], [7.109, 0.779, 4.842], [3.922, 3.849, 7.517], [6.797, 5.325, 1.328], [10.107, 4.542, 4.38], [2.865, 7.118, 6.83], [9.034, 2.44, 6.654], [2.147, 3.325, 9.388], [5.055, 1.124, 7.203], [5.015, 9.971, 10.252], [6.219, 8.734, 2.915], [6.138, 3.065, 5.886], [4.099, 6.426, 1.758], [0.711, 6.907, 5.456], [4.925, 7.102, 4.657], [2.712, 8.559, 0.986], [4.682, 2.359, 4.004], [5.061, 4.808, 10.087], [7.053, 0.706, 9.063], [9.836, 4.242, 1.63], [4.848, 4.725, 3.326], [6.763, 0.616, 1.415], [7.068, 5.124, 4.79], [1.687, 10.227, 3.54], [9.654, 1.54, 1.761], [4.83, 2.138, 9.725], [2.008, 2.429, 3.621], [1.034, 4.092, 6.793], [7.378, 2.951, 0.274], [8.731, 5.029, 6.91], [8.928, 9.361, 3.11], [4.306, 10.176, 2.219], [3.818, 7.093, 9.336], [8.991, 7.892, 7.862], [0.604, 7.269, 2.79], [7.046, 8.379, 0.397], [3.684, 3.492, 1.506], [2.407, 5.187, 3.743], [0.062, 5.85, 8.749], [7.514, 7.856, 5.275], [1.589, 6.101, 0.291], [6.619, 9.043, 7.755], [9.095, 10.078, 6.418], [9.482, 7.508, 0.293], [9.751, 10.447, 9.159], [9.931, 2.756, 9.778], [6.107, 5.901, 7.073], [1.763, 9.613, 6.261]]}}, "structure_relaxed_by_dft": {"cubic_cell_side_angstrom": 10.464, "positions_angstrom": {"Al": [[5.524, 10.185, 8.458], [9.878, 3.927, 6.099], [7.69, 8.232, 3.557], [3.319, 3.582, 3.318], [7.735, 6.776, 0.708], [9.732, 8.122, 1.959], [4.999, 4.909, 1.418], [6.091, 3.664, 4.143], [0.499, 7.152, 9.893], [8.683, 1.074, 5.569], [5.199, 2.736, 7.974], [8.87, 6.17, 8.226], [5.984, 9.498, 1.338], [0.759, 5.914, 3.981], [1.748, 8.704, 2.53], [3.12, 6.919, 0.437], [6.364, 1.511, 10.452], [2.287, 3.167, 7.599], [3.3, 0.175, 6.684], [3.483, 10.094, 0.651], [5.493, 1.371, 5.374], [6.777, 4.45, 9.961], [7.952, 8.762, 6.697], [2.969, 8.123, 8.247], [6.292, 6.552, 5.482], [2.062, 8.028, 5.482], [3.267, 2.582, 0.026], [3.817, 6.305, 3.548], [9.061, 2.901, 0.8], [7.042, 4.389, 6.679]], "Mg": [[3.341, 0.908, 3.36], [0.626, 4.374, 10.142], [8.835, 1.662, 8.534], [0.087, 2.974, 3.139], [8.096, 9.28, 9.409], [7.731, 1.213, 2.924], [4.592, 5.604, 8.301], [10.338, 0.154, 2.917], [1.227, 6.002, 7.121], [0.089, 9.415, 7.674], [4.62, 8.958, 3.923], [8.274, 4.91, 2.96], [1.28, 0.993, 5.103], [0.358, 0.615, 0.167]], "O": [[2.83, 7.929, 3.841], [0.402, 9.434, 1.433], [4.185, 0.042, 5.106], [7.83, 5.819, 9.582], [8.373, 6.934, 2.519], [9.944, 1.422, 4.392], [2.434, 1.008, 0.379], [6.707, 3.621, 8.301], [7.449, 3.109, 3.177], [1.301, 8.289, 8.812], [2.264, 1.606, 6.772], [3.818, 9.614, 8.002], [7.096, 0.767, 4.836], [3.917, 3.853, 7.499], [6.789, 5.315, 1.331], [10.089, 4.533, 4.376], [2.863, 7.113, 6.815], [9.012, 2.443, 6.639], [2.147, 3.331, 9.372], [5.046, 1.12, 7.193], [5.008, 9.956, 10.235], [6.205, 8.718, 2.907], [6.121, 3.057, 5.889], [4.101, 6.417, 1.768], [0.703, 6.896, 5.451], [4.915, 7.095, 4.662], [2.709, 8.547, 0.983], [4.672, 2.35, 4.002], [5.049, 4.802, 10.082], [7.045, 0.708, 9.048], [9.822, 4.241, 1.636], [4.839, 4.711, 3.338], [6.758, 0.613, 1.409], [7.056, 5.113, 4.791], [1.684, 10.208, 3.538], [9.64, 1.54, 1.755], [4.826, 2.136, 9.703], [1.999, 2.423, 3.619], [1.029, 4.093, 6.784], [7.372, 2.95, 0.268], [8.725, 5.026, 6.901], [8.912, 9.356, 3.1], [4.299, 10.162, 2.21], [3.826, 7.086, 9.327], [8.98, 7.884, 7.853], [0.596, 7.261, 2.792], [7.041, 8.374, 0.392], [3.681, 3.486, 1.509], [2.401, 5.178, 3.751], [0.062, 5.843, 8.744], [7.512, 7.842, 5.268], [1.601, 6.089, 0.291], [6.609, 9.04, 7.726], [9.092, 10.069, 6.409], [9.471, 7.485, 0.295], [9.738, 10.435, 9.143], [9.926, 2.75, 9.764], [6.108, 5.893, 7.074], [1.755, 9.604, 6.255]]}}, "run_times": ["melt and quench on the learned potential PET-MAD-S 1.6 (with VASP's single points, to correct its pressure), 6 runs (98 to 103 atoms): 5,500 to 5,881 s each on 4 vCPUs (AMD EPYC).", "r²SCAN+rVV10 relaxation in VASP, 6 runs (98 to 103 atoms): 167 to 296 s each on 16 vCPUs (AMD EPYC, Intel Xeon).", "r²SCAN response to a field in VASP, 4 runs (103 atoms): 617 to 902 s each on 16 vCPUs (AMD EPYC).", "r²SCAN+rVV10 force constants in VASP, 4 runs (103 atoms): 554 to 725 s each on 16 vCPUs (AMD EPYC).", "r²SCAN+rVV10 elastic constants in VASP, 6 runs (98 to 103 atoms): 511 to 956 s each on 16 vCPUs (AMD EPYC).", "HSE06 levels in VASP, 4 runs (103 atoms): 88 to 254 s each on 16 vCPUs (AMD EPYC, Intel Xeon).", "r²SCAN optical spectrum in VASP, 4 runs (103 atoms): 311 to 658 s each on 16 vCPUs (AMD EPYC)."]}